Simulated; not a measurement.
{"material": "amorphous SiO₂/largely crystalline HfO₂ with an oxide layer of 50% Al and 50% Ta", "family": "dipole layers between amorphous silica and largely crystalline hafnia", "design": {"dopant": "Ta", "codopant": "Al", "share": 50}, "added_cations_1e14_per_cm2": {"Al": 3.63, "Ta": 3.63}, "method": "Learned potentials made this structure. NEP89 quenched the two films, and PET-MAD relaxed them, and then, with every mass set to 25 u, melted the middle of the stack at 5000 K, held it at 3200 K for 4.5 ps, cooled it to 1400 K in 9 ps and then to 100 K, and relaxed it. r²SCAN at 500 eV (PAW, Γ point, dipole correction) then relaxed it for up to 12 steps, towards 0.12 eV/Å. Atoms tagged 0 stayed where the potentials put them, and those tagged 2 moved as one body. The undoped stacks' and crystalline oxides' values were calculated beforehand in the DFT code, with the same PAW files. A threshold shift is the vacuum step of a blank, which is the same stack with a layer of HfO₂, less this stack's.", "check_against_measurements": "This method missed its check: for six elements, differences between mean shifts were 0.32 V off, where 0.25 was allowed and predicting no change gives 0.44. That supports a large change's direction, and not its size. The other quantities are unchecked. Measured with Al alone, in other stacks: +40 mV for each 10¹⁴/cm² (Suarez-Segovia et al., IEEE Electron Device Letters), and +0.12 V for 0.56 nm of its oxide (Zheng et al., IEEE Transactions on Electron Devices, 2022).", "limits": "There is no silicon channel, gate metal or fixed charge, and the layer was put at the interface by hand. The potentials have no explicit long-range electrostatics. PET-MAD's energies favour large dipoles more than r²SCAN's do, so it probably exaggerates differences between layers. The slab's free faces can set its gap. The melt's height is fixed by an assumed volume for each oxide, which the added thickness mostly repeats.", "note": "This is one small glass. Its step scatters from glass to glass by 0.6 to 1.2 V, depending on the layer, so only the mean of many is a prediction. A state's shares are as the DFT code divides it among the atoms, and another division would give other shares.", "zero_of_the_shifts": "The blank only adds HfO₂ to HfO₂, which should shift nothing, yet its vacuum step lies 0.26 ± 0.05 V from that of the stack with no layer, for an unknown cause. So the zero of these shifts is unsure by about that much, and those from the blank were mostly more negative than the measured ones.", "threshold_shift_of_all_cells_V": {"mean": 0.101, "standard_error": 0.066, "cells": 125, "mean_from_the_stack_with_no_layer": 0.368}, "r2SCAN": {"vacuum_step_hafnia_less_silica_eV": -2.463, "slab_gap_eV": 3.649, "highest_filled_state_shares": {"Si": 0.03, "O": 0.95, "Hf": 0.01, "Al": 0.01, "Ta": 0.0}, "lowest_empty_state_shares": {"Si": 0.0, "O": 0.37, "Hf": 0.13, "Al": 0.01, "Ta": 0.5}, "threshold_shift_V": 0.622, "largest_force_left_eV_per_angstrom": 0.09, "dopants": {"Al": {"effective_coordination_number": 3.91, "oxygen_bond_angstrom": 1.781, "share_of_its_oxygens_on_Si": 0.5, "share_of_its_oxygens_on_Hf": 0.29}, "Ta": {"effective_coordination_number": 4.98, "oxygen_bond_angstrom": 1.942, "share_of_its_oxygens_on_Si": 0.14, "share_of_its_oxygens_on_Hf": 0.62}}, "Si_O_Si_bridges": 42, "oxygens_on_one_Si": 12, "O_O_bonds": 0}, "structure_from_the_learned_potentials": {"cell_angstrom": [10.5, 10.5, 29.0], "elements": "Si O O O O Si Si O O O Si O Si O O Si Si O Si Si O O O O O O O Si O O Si O O O O O O O Si O Si Si O O Si O Si O O O O Si O O O O Si O O O Si O O Si O O Si O O Si Si Si O O O O Hf O O Hf Hf O O O O O Hf O O O O O Hf O O O Hf O O O O O O Hf O O Hf Hf Hf O O O O O Hf O O Hf Hf Hf O O Hf O O Hf O O O O Hf Hf O O Hf O Hf O Hf Hf O Hf Hf O O O Al O O Al Ta Al Ta O O Ta O O O O O Al O O O O Ta O", "tags": "111110100100100011010101010011010011110010011010100100100001111001011011112111211211121112121122212211112122121221111112222221212122112222122222111111111111111111111111", "positions_angstrom": [[8.281, 4.886, 15.416], [7.489, 9.59, 12.101], [2.625, 8.546, 10.081], [9.467, 0.477, 13.21], [6.928, 5.223, 16.455], [1.683, 9.349, 5.807], [9.163, 6.868, 9.468], [3.358, 4.165, 8.402], [4.925, 0.256, 5.564], [8.416, 8.078, 10.196], [9.61, 0.079, 5.991], [5.833, 0.377, 8.031], [3.402, 1.65, 11.226], [0.012, 7.313, 8.683], [5.95, 8.423, 5.235], [5.747, 9.278, 8.301], [8.744, 2.348, 9.833], [2.21, 2.683, 11.555], [7.364, 8.308, 6.079], [5.85, 2.479, 13.037], [2.105, 6.207, 7.65], [0.187, 4.187, 12.162], [8.967, 1.576, 5.813], [1.668, 0.854, 14.66], [4.511, 8.769, 7.356], [5.302, 8.726, 9.782], [7.072, 8.589, 7.662], [4.584, 9.181, 5.761], [10.19, 3.159, 9.798], [2.87, 0.166, 11.57], [1.116, 0.447, 8.112], [4.724, 1.854, 12.063], [8.209, 4.13, 6.503], [3.106, 8.949, 5.084], [6.78, 6.954, 11.979], [8.376, 3.27, 15.486], [8.651, 0.967, 10.656], [7.204, 1.648, 12.754], [8.014, 2.541, 6.735], [8.266, 6.064, 8.404], [7.91, 8.06, 11.761], [0.682, 6.831, 7.278], [0.907, 7.991, 6.2], [0.666, 9.298, 11.832], [8.223, 0.544, 12.197], [1.533, 2.036, 8.097], [0.248, 8.143, 12.879], [8.243, 2.182, 8.307], [1.793, 5.059, 10.272], [2.145, 10.183, 7.119], [6.48, 2.259, 6.327], [1.812, 9.731, 10.801], [10.131, 0.107, 7.548], [10.202, 5.732, 6.622], [3.932, 2.789, 19.791], [7.892, 6.78, 5.91], [8.597, 5.654, 6.854], [3.987, 2.076, 7.137], [8.492, 9.428, 5.671], [9.563, 5.813, 10.606], [1.739, 4.199, 11.675], [3.905, 6.416, 9.547], [8.138, 3.551, 10.848], [5.31, 1.259, 6.768], [0.48, 10.253, 5.113], [3.666, 1.827, 9.641], [3.064, 2.584, 8.335], [1.065, 0.025, 9.638], [2.773, 4.824, 12.784], [2.675, 5.5, 8.97], [4.046, 7.812, 10.358], [9.631, 4.255, 10.919], [0.416, 8.012, 19.873], [5.012, 6.178, 14.189], [1.936, 9.374, 22.103], [5.308, 5.038, 18.557], [7.27, 9.735, 18.378], [8.829, 2.828, 17.971], [8.934, 9.374, 22.101], [5.288, 1.127, 16.248], [1.965, 6.736, 19.681], [3.686, 9.047, 23.915], [4.009, 4.656, 16.348], [4.02, 7.53, 11.984], [0.271, 0.298, 20.292], [1.931, 1.401, 21.901], [0.609, 7.061, 16.128], [1.22, 6.022, 17.843], [1.471, 0.763, 18.057], [5.435, 4.122, 22.101], [2.126, 3.561, 18.528], [8.936, 4.126, 22.105], [5.254, 6.648, 19.807], [0.148, 2.816, 19.786], [3.684, 1.355, 23.855], [0.184, 6.607, 23.866], [3.686, 10.486, 22.385], [8.929, 5.334, 18.416], [7.185, 6.606, 23.861], [1.936, 4.125, 22.1], [0.306, 5.44, 20.228], [7.164, 0.195, 20.166], [3.586, 0.377, 20.296], [5.373, 1.423, 19.802], [0.188, 3.796, 23.914], [8.471, 8.379, 19.159], [5.434, 7.901, 23.491], [0.184, 10.488, 22.386], [7.209, 4.22, 18.516], [7.184, 3.796, 23.916], [7.175, 2.776, 19.945], [0.184, 9.049, 23.914], [8.932, 1.402, 21.904], [4.534, 7.232, 16.742], [0.15, 4.202, 18.219], [7.258, 0.636, 16.626], [1.376, 7.017, 12.693], [9.002, 1.648, 19.799], [9.14, 6.726, 19.856], [8.934, 7.902, 23.492], [8.936, 6.653, 21.907], [3.686, 6.605, 23.863], [5.434, 2.65, 23.491], [5.432, 1.401, 21.905], [0.184, 1.355, 23.858], [2.021, 1.753, 19.852], [7.183, 9.047, 23.916], [2.367, 6.883, 15.066], [5.432, 6.649, 21.908], [9.701, 5.661, 15.858], [8.935, 2.65, 23.49], [1.934, 7.903, 23.495], [3.559, 5.545, 20.299], [7.195, 5.703, 20.185], [0.185, 5.24, 22.392], [5.436, 9.372, 22.099], [3.686, 5.239, 22.39], [7.186, 1.354, 23.862], [0.284, 9.512, 18.51], [7.185, 5.237, 22.389], [1.934, 6.653, 21.91], [1.935, 2.65, 23.487], [7.186, 10.488, 22.388], [3.685, 3.796, 23.915], [0.688, 3.282, 16.432], [5.445, 2.075, 14.581], [6.427, 5.653, 13.078], [5.655, 2.624, 17.811], [9.231, 7.699, 12.663], [0.071, 0.041, 14.431], [1.52, 1.655, 16.315], [8.646, 1.815, 16.435], [4.081, 8.766, 17.615], [5.963, 8.137, 18.569], [2.148, 8.674, 17.657], [3.136, 6.542, 13.396], [4.308, 9.894, 16.083], [3.413, 2.076, 16.741], [3.66, 7.93, 19.513], [5.909, 4.041, 12.762], [9.107, 0.261, 18.356], [5.253, 5.836, 15.931], [10.086, 0.865, 15.968], [7.845, 5.518, 14.042], [10.071, 8.438, 17.019], [5.255, 0.022, 18.287], [3.938, 3.689, 17.905], [0.339, 8.748, 14.419]]}, "structure_after_r2SCAN": {"cell_angstrom": [10.5, 10.5, 29.0], "elements": "Si O O O O Si Si O O O Si O Si O O Si Si O Si Si O O O O O O O Si O O Si O O O O O O O Si O Si Si O O Si O Si O O O O Si O O O O Si O O O Si O O Si O O Si O O Si Si Si O O O O Hf O O Hf Hf O O O O O Hf O O O O O Hf O O O Hf O O O O O O Hf O O Hf Hf Hf O O O O O Hf O O Hf Hf Hf O O Hf O O Hf O O O O Hf Hf O O Hf O Hf O Hf Hf O Hf Hf O O O Al O O Al Ta Al Ta O O Ta O O O O O Al O O O O Ta O", "tags": "111110100100100011010101010011010011110010011010100100100001111001011011112111211211121112121122212211112122121221111112222221212122112222122222111111111111111111111111", "positions_angstrom": [[8.356, 5.133, 15.362], [7.534, 9.741, 12.068], [2.646, 8.594, 10.082], [9.505, 0.612, 13.227], [7.034, 5.525, 16.421], [1.683, 9.349, 5.807], [9.149, 6.909, 9.455], [3.358, 4.165, 8.402], [4.925, 0.256, 5.564], [8.438, 8.163, 10.156], [9.61, 0.079, 5.991], [5.833, 0.377, 8.031], [3.451, 1.729, 11.237], [0.012, 7.313, 8.683], [5.95, 8.423, 5.235], [5.747, 9.278, 8.301], [8.785, 2.432, 9.8], [2.253, 2.747, 11.602], [7.364, 8.308, 6.079], [5.917, 2.657, 12.983], [2.105, 6.207, 7.65], [0.184, 4.22, 12.152], [8.967, 1.576, 5.813], [1.762, 1.051, 14.646], [4.511, 8.769, 7.356], [5.316, 8.735, 9.786], [7.072, 8.589, 7.662], [4.584, 9.181, 5.761], [10.208, 3.282, 9.737], [2.955, 0.229, 11.565], [1.116, 0.447, 8.112], [4.776, 1.987, 12.057], [8.209, 4.13, 6.503], [3.106, 8.949, 5.084], [6.798, 7.13, 11.952], [8.462, 3.526, 15.451], [8.765, 1.075, 10.666], [7.258, 1.799, 12.725], [8.014, 2.541, 6.735], [8.266, 6.064, 8.404], [7.947, 8.21, 11.721], [0.682, 6.831, 7.278], [0.907, 7.991, 6.2], [0.737, 9.432, 11.847], [8.283, 0.685, 12.189], [1.533, 2.036, 8.097], [0.276, 8.298, 12.875], [8.243, 2.182, 8.307], [1.816, 5.103, 10.305], [2.145, 10.183, 7.119], [6.48, 2.259, 6.327], [1.88, 9.809, 10.797], [10.131, 0.107, 7.548], [10.202, 5.732, 6.622], [4.06, 3.209, 19.783], [7.892, 6.78, 5.91], [8.597, 5.654, 6.854], [3.987, 2.076, 7.137], [8.492, 9.428, 5.671], [9.546, 5.899, 10.641], [1.749, 4.254, 11.71], [3.908, 6.432, 9.53], [8.159, 3.619, 10.811], [5.31, 1.259, 6.768], [0.48, 10.253, 5.113], [3.684, 1.87, 9.652], [3.064, 2.584, 8.335], [1.093, 0.07, 9.647], [2.73, 4.907, 12.861], [2.675, 5.5, 8.97], [4.052, 7.827, 10.33], [9.642, 4.333, 10.897], [0.554, 8.443, 19.91], [5.076, 6.373, 14.167], [2.081, 9.853, 22.067], [5.453, 5.408, 18.541], [7.424, 10.14, 18.35], [8.946, 3.245, 17.928], [9.08, 9.853, 22.066], [5.369, 1.475, 16.254], [2.133, 7.255, 19.577], [3.831, 9.527, 23.88], [4.098, 5.057, 16.355], [4.024, 7.545, 11.955], [0.395, 0.748, 20.258], [2.077, 1.88, 21.866], [0.665, 7.347, 16.029], [1.316, 6.411, 17.781], [1.592, 1.115, 18.009], [5.58, 4.601, 22.066], [2.245, 3.951, 18.502], [9.081, 4.605, 22.069], [5.418, 7.028, 19.786], [0.267, 3.257, 19.747], [3.83, 1.834, 23.82], [0.329, 7.086, 23.83], [3.832, 10.966, 22.349], [9.069, 5.748, 18.396], [7.33, 7.085, 23.825], [2.081, 4.604, 22.064], [0.465, 5.914, 20.19], [7.315, 0.624, 20.131], [3.716, 0.815, 20.258], [5.504, 1.844, 19.768], [0.333, 4.275, 23.879], [8.756, 8.853, 19.064], [5.58, 8.38, 23.456], [0.329, 10.968, 22.35], [7.353, 4.639, 18.485], [7.329, 4.275, 23.881], [7.308, 3.207, 19.922], [0.329, 9.528, 23.879], [9.078, 1.881, 21.869], [4.714, 7.622, 16.74], [0.288, 4.599, 18.143], [7.352, 0.967, 16.616], [1.373, 7.127, 12.753], [9.132, 2.092, 19.762], [9.31, 7.146, 19.824], [9.08, 8.381, 23.456], [9.081, 7.132, 21.872], [3.832, 7.084, 23.828], [5.58, 3.129, 23.455], [5.578, 1.88, 21.869], [0.33, 1.834, 23.822], [2.137, 2.173, 19.805], [7.328, 9.526, 23.88], [2.47, 7.123, 15.081], [5.578, 7.128, 21.872], [9.765, 5.926, 15.812], [9.08, 3.129, 23.455], [2.079, 8.382, 23.46], [3.679, 5.992, 20.241], [7.356, 6.144, 20.164], [0.331, 5.72, 22.357], [5.581, 9.851, 22.064], [3.831, 5.718, 22.354], [7.331, 1.834, 23.826], [0.355, 9.888, 18.507], [7.331, 5.717, 22.354], [2.079, 7.132, 21.875], [2.08, 3.13, 23.452], [7.332, 10.968, 22.352], [3.83, 4.276, 23.88], [0.82, 3.596, 16.392], [5.528, 2.327, 14.548], [6.455, 5.829, 13.039], [5.768, 2.978, 17.801], [9.262, 7.871, 12.644], [0.15, 0.261, 14.433], [1.639, 1.958, 16.254], [8.772, 2.117, 16.455], [4.254, 9.139, 17.67], [6.174, 8.507, 18.55], [2.323, 8.951, 17.897], [3.15, 6.642, 13.4], [4.308, 10.288, 16.143], [3.519, 2.457, 16.726], [3.914, 8.382, 19.594], [5.96, 4.217, 12.683], [9.231, 0.73, 18.293], [5.361, 6.194, 15.915], [10.197, 1.176, 15.931], [7.892, 5.721, 13.981], [10.297, 8.809, 16.958], [5.393, 0.374, 18.296], [4.059, 4.066, 17.889], [0.382, 8.942, 14.404]]}, "run_times": ["melt and quench of 2 cells with the learned potential PET-MAD, 64 runs (168 atoms): 2,241 to 5,120 s each on 4 vCPUs (AMD EPYC, Intel Xeon).", "r²SCAN relaxation, 128 runs (168 atoms): 85 to 1,260 s each on 16 vCPUs (AMD EPYC, Intel Xeon).", "HSE06 single point, 3 runs (168 atoms): 426 to 1,190 s each on 16 vCPUs (AMD EPYC, Intel Xeon)."]}